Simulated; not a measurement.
{"formula": "TiTaC2", "space_group": "P4/mmm", "property": "dilute substitutional solute", "of": {"solute": "Pd"}, "method": {"name": "r²SCAN supercell, relaxed in a fixed cell and corrected for its strain", "program": "dft", "known_error": "In pure non-magnetic metals, plain r²SCAN missed 22 measured heats of solution by 0.13 eV on average and up to 0.5, 32 changes of volume by 0.6 Å³ and up to 3.8, with transition metals' the worst, and 18 bindings with a vacancy by 0.07 eV and up to 0.2, and all three heats at saturation were 0.3 to 0.7 eV too high; no compound was checked."}, "notes": ["One atom of Pd took the place of one of C or Ti or Ta in a supercell of 68 atoms that repeats every 9.3 Å, and the atoms were relaxed in the fixed cell. Each of four unlike sites was calculated.", "No site between the atoms was calculated. Each relaxation kept its starting symmetry, so a lower form with less would have been missed. Zero-point motion and the entropy of vibrations are left out.", "An element's sites are numbered in the order in which the structure lists them.", "The values leave out spin–orbit coupling."], "caution": "Some of these results are doubtful; see the notes after them.", "structure": {"cell": {"a": 3.115, "c": 4.391}, "sites": [["Ti", "1a", 0, 0, 0], ["Ta", "1d", 0.5, 0.5, 0.5], ["C", "1b", 0, 0, 0.5], ["C", "1c", 0.5, 0.5, 0]], "relaxed_in": "r²SCAN", "starting_structure": "an ordered model of a disordered alloy, made by putting other elements into a structure from the Materials Project or the Crystallography Open Database and relaxing it with the learned potential PET-OMat"}, "values": {"replaces": "C", "site": ["C", "1c", 0.5, 0.5, 0], "heat_of_solution_from_its_element_eV": 2.69, "chemical_potential_of_the_replaced_atom_for_that_heat_from_its_element_eV": -0.82, "heat_of_solution_at_saturation_eV": 3.13, "change_of_volume_Å3_per_solute_atom": 12.5}, "ground_state": {"method": "r²SCAN", "program": "dft", "energy_above_hull_meV_per_atom": 0, "magnetic_order": "none"}, "notes_on_the_results": {"notes": ["Its heat of solution on C2 is 2.69 eV, counted from fcc Pd (space group Fm-3m, ferromagnetic in r²SCAN, unlike the real metal; the moments lower it by about 10 meV per atom). That is for the growth of the host that favours the solute most, with a chemical potential, counted from the element at 0 K, of −0.82 eV for C, in equilibrium with solid Ti₃Ta₃C₅ from our own calculations. It would be 3.65 eV on C1, 3.88 eV on Ti and 4.00 eV on Ta, in the growth that favours each. So those differences aren't site preferences. In a growth in which the host is poorest in C, the Pd prefers the site of C2 to that of Ti by 2.04 eV. In a growth in which the host is poorest in Ti, the Pd prefers the site of C2 to that of Ti by 0.37 eV. In a growth in which the host is poorest in Ta, the Pd prefers the site of C2 to that of Ti by 0.39 eV. At saturation the heat on C2 is 3.13 eV, with chemical potentials, counted from the elements at 0 K, of −0.44 eV for Pd and −0.82 eV for C, in equilibrium with solid Ti₂Ta₃C₅ from our own calculations, solid TiPd₃ from the Materials Project and solid Ti₃Ta₃C₅ from our own calculations. That heat depends on how stable solid Ti₂Ta₃C₅ and solid Ti₃Ta₃C₅ really are, for which only a predicted structure was used. The higher that is, the less dissolves.", "Relaxing moves the nearest atoms: 2 Ta by 0.26 Å outwards on average; 4 Ti by 0.23 Å outwards on average. By the cell's stress and the host's bulk modulus, each atom of Pd would swell the crystal by 12.5 Å³, or 117% of a mean atom's volume. For the fixed cell's strain, 0.13 eV has been taken off its energy there. For so large a misfit, larger cells changed the heats by up to 0.2 eV in our tests. The Pd has next to no moment."]}, "run_times": {"this_property": ["Choice of a supercell: 3 s on 16 vCPUs (AMD EPYC).", "r²SCAN single point, 11 runs: from 12 s (4 atoms, 3,570 k-points) to 2.7 min (68 atoms, 210 k-points) on 16 vCPUs (AMD EPYC), summing to 14 min.", "r²SCAN relaxation in a fixed cell, 8 runs (68 atoms, 3×3×3 k-mesh): from 25 s (5 steps) to 55 s (6 steps) on 16 vCPUs (AMD EPYC), summing to 5.5 min.", "Together these used 5.3 vCPU-hours.", "Its runs, timed or not, include those on the perfect crystal, but not any shared ones behind its elements' energies and its competing phases."]}}